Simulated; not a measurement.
{"series": "on bare Si(100), with buckled dimers (p(2×2)): a precursor of Mo dissociates at its bond to Cl", "what_changes": "the rest of the precursor", "about": "These values are gathered from the members' own records, and the series may have further members that aren't given here. A pair of members is compared in the methods that have both. The methods disagree on it if two put it in opposite orders, each by more than any stated margin, and it's otherwise too close to tell if one is within that margin. Signs are counted likewise. A percentage is null where the mean size is within the margin. Agreement between methods doesn't show that they're right.", "quantities": [{"quantity": "the adsorption energy, in eV", "methods_and_checks": ["Plane-wave PAW DFT on slabs in the DFT code, with no zero-point terms. A learned potential proposed the structures, r²SCAN+rVV10 converged them, and any other method is a single point on those. This sort of step missed our check against measurements. Against 2 measured activation energies of water's and methanol's sticking on Si(001), with zero-point terms added, r²SCAN+rVV10 was off by 0.45 eV on average (123% of their mean size), and too low in each. On the same structures the error was 0.27 eV (74%) in HSE06-D3(BJ), 0.33 eV (92%) in rev-vdW-DF2, 0.15 eV (40%) in RPBE. An apparent activation energy of sticking is only a rough measure of the saddle's energy from the gas. No precursor was checked. RPBE has no dispersion term, so can put a state that dispersion binds, as it does a large adsorbed molecule, far too high. The methods' agreement is therefore also counted without it."], "members": [{"member": "MoCl₅", "note": "Its own record lists a doubt. In its adsorbed state the surface is already a radical, so the gas has begun to react.", "r²SCAN+rVV10": -4.56, "HSE06-D3(BJ)": -5.22, "rev-vdW-DF2": -3.51, "RPBE": -2.3}, {"member": "MoO₂Cl₂", "note": "Its own record lists a doubt. In its adsorbed state the surface is already a radical, so the gas has begun to react. The program warned of one of its states in RPBE.", "r²SCAN+rVV10": -3.08, "HSE06-D3(BJ)": -3.42, "rev-vdW-DF2": -2.21, "RPBE": -1.12}], "agreement": {"margin": 0.03, "all methods but RPBE": {"on_each_member's_sign": {"agree": 2, "disagree": 0}, "on_each_pair's_order": {"agree": 1, "disagree": 0}}, "all methods": {"on_each_member's_sign": {"agree": 2, "disagree": 0}, "on_each_pair's_order": {"agree": 1, "disagree": 0}}, "HSE06-D3(BJ) against r²SCAN+rVV10": {"on_each_member's_sign": {"agree": 2, "disagree": 0}, "on_each_pair's_order": {"agree": 1, "disagree": 0}, "mean_difference": -0.5, "mean_absolute_difference_as_percent_of_the_mean_size": 13.1, "mean_absolute_difference_in_changes_between_members_as_percent_of_their_mean_size": 21.6}, "rev-vdW-DF2 against r²SCAN+rVV10": {"on_each_member's_sign": {"agree": 2, "disagree": 0}, "on_each_pair's_order": {"agree": 1, "disagree": 0}, "mean_difference": 0.96, "mean_absolute_difference_as_percent_of_the_mean_size": 25.1, "mean_absolute_difference_in_changes_between_members_as_percent_of_their_mean_size": 12.2}, "RPBE against r²SCAN+rVV10": {"on_each_member's_sign": {"agree": 2, "disagree": 0}, "on_each_pair's_order": {"agree": 1, "disagree": 0}, "mean_difference": 2.11, "mean_absolute_difference_as_percent_of_the_mean_size": 55.2, "mean_absolute_difference_in_changes_between_members_as_percent_of_their_mean_size": 20.3}}}]}